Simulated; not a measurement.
{"formula": "Tl3CuNb2Se12", "space_group": "P2_1/c", "property": "the band gap in the modified Becke–Johnson potential, a semilocal stand-in for a hybrid", "method": {"name": "the mBJ potential, starting from the crystal as relaxed in r²SCAN+rVV10", "program": "VASP 6.6.1", "run_in": "mBJ", "in_general": "Tran and Blaha's potential (2009) is made for gaps. It is self-consistent on the ground state's structure and magnetic order, without spin–orbit coupling. In our tests against measured gaps, it erred by 0.2 eV without bias for 29 common s–p semiconductors, where r²SCAN was 0.55 too low. mBJ averaged 0.7 too low for wide-gap insulators, 0.4 for empty d shells and 1.3 for copper(I). Open d shells can be far off. VASP gives the potential and its levels, and our own scripts find the band edges.", "caveats": ["The authors of mBJ fitted its two parameters to the measured band gaps of 23 solids, and this crystal may have been among them."]}, "structure": {"cell": {"a": 9.583, "b": 13.257, "c": 16.919, "beta": 117.73}, "sites": [["Tl", "4e", 0.1108, 0.0908, 0.2341], ["Tl", "4e", 0.2436, 0.5778, 0.9962], ["Tl", "4e", 0.3287, 0.1175, 0.8513], ["Cu", "4e", 0.1073, 0.188, 0.4279], ["Nb", "4e", 0.216, 0.7251, 0.2212], ["Nb", "4e", 0.4083, 0.2235, 0.5839], ["Se", "4e", 0.0032, 0.6407, 0.6309], ["Se", "4e", 0.0007, 0.1116, 0.0167], ["Se", "4e", 0.0615, 0.7059, 0.7992], ["Se", "4e", 0.0824, 0.564, 0.1585], ["Se", "4e", 0.1276, 0.2285, 0.573], ["Se", "4e", 0.3325, 0.7209, 0.6189], ["Se", "4e", 0.3512, 0.6587, 0.3947], ["Se", "4e", 0.3626, 0.6019, 0.8239], ["Se", "4e", 0.3606, 0.158, 0.4379], ["Se", "4e", 0.394, 0.0834, 0.0632], ["Se", "4e", 0.3895, 0.0662, 0.6698], ["Se", "4e", 0.4964, 0.6784, 0.2456]], "relaxed_in": "r²SCAN+rVV10", "starting_structure": "a measured one from the Crystallography Open Database"}, "values": {"band_gap_in_mBJ_in_eV": 1.24, "excess_of_the_least_direct_gap_over_the_band_gap_in_mBJ_in_eV": 0.04}, "notes_on_the_results": {"notes": ["Band gap in mBJ, by VASP, on the structure that r²SCAN+rVV10 gave: 1.24 eV, indirect, from a point near k = (0.29, 0, −0.67) to the zone-boundary point k = (0.5, 0.5, 0). At their nearest, the two edges' k-points lie 0.28 Å⁻¹ apart. The least direct gap is 1.28 eV, at Γ. Here k is in the reciprocal axes of the conventional cell.", "The potential's strength c, which follows from the cell's mean of |∇ρ|/ρ, is 1.25. Becke and Johnson's own potential has c = 1.", "Band gap in r²SCAN+rVV10 itself, by our DFT code in the ground state: 1.16 eV, indirect, from a point near k = (0, 0.33, 0) to a point near k = (0.5, 0.45, 0)."]}, "run_times": {"this_calculation": ["VASP, mBJ ground state and band-edge search (72 atoms, 6 k-points): 6.5 h on 60 vCPUs (Intel Xeon)."]}}